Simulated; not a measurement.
{"formula": "Ba5Ti4TaO15", "space_group": "Cmmm", "property": "plasma frequency and Fermi velocity", "method": {"name": "r²SCAN+U (U = 1.4 eV on Ti)", "program": "The DFT code and BoltzTraP2 26.3.1", "known_error": "In our tests on 28 metals, its plasma frequencies missed the measured ones by 13% in the median and were mostly too high, most of all in the magnets Fe and FeSn, at 1.7 and 2.6 times the measured."}, "notes": ["BoltzTraP2 interpolated the bands from 323 irreducible k-points. The sums over the Fermi surface are at 300 K, without spin–orbit coupling. The plasma frequency is Drude's, unscreened. All electrons are taken to have one mean free path λ, which isn't calculated. Correlations that make electrons heavier are left out.", "These figures depend on the U, and this method can leave a real Mott insulator metallic.", "These are the figures of the magnetic order that is given, and can change much with that order.", "The remaining notes are on the crystal's structure and ground state.", "r²SCAN+U can choose the wrong magnetic order, or give one to a crystal that really has none."], "caution": "The crystal's structure or ground state is in some doubt; see the notes after the results.", "values": {"plasma_frequency_eV": 1.4, "rms_fermi_velocity_1e5_m_per_s": 3.38, "resistivity_times_mean_free_path_1e-16_ohm_m2": 87.1, "lowest_plasma_frequency_eV": 0.43, "highest_plasma_frequency_eV": 1.77, "resistivity_times_mean_free_path_along_best_axis_1e-16_ohm_m2": 52.7, "resistivity_times_mean_free_path_along_worst_axis_1e-16_ohm_m2": 680, "spin_polarisation_of_current_percent": 100}, "structure": {"cell": {"a": 5.705, "b": 28.545, "c": 4.016}, "sites": [["Ba", "2a", 0, 0, 0], ["Ba", "4i", 0, 0.2007, 0], ["Ba", "4i", 0, 0.3969, 0], ["Ti", "4j", 0, 0.1037, 0.5], ["Ti", "4j", 0, 0.2981, 0.5], ["Ta", "2c", 0.5, 0, 0.5], ["O", "2b", 0.5, 0, 0], ["O", "4f", 0.25, 0.25, 0.5], ["O", "4i", 0, 0.0994, 0], ["O", "4i", 0, 0.2999, 0], ["O", "8q", 0.2463, 0.4509, 0.5], ["O", "8q", 0.246, 0.1492, 0.5]], "relaxed_in": "r²SCAN+U (U = 1.4 eV on Ti)", "starting_structure": "a guess, made by putting other elements into another crystal's structure, and relaxing or resizing it with learned potentials"}, "ground_state": {"method": "r²SCAN+U", "program": "dft", "energy_above_hull_meV_per_atom": 3, "magnetic_order": "ferromagnetic", "kind_of_order_is_decided_in_this_method": false}, "notes_on_the_results": {"notes": ["The plasma frequency is 1.77 eV along c, 1.60 along a and 0.43 along b, with a root mean square of 1.40.", "The resistivity times λ is 52.7 × 10⁻¹⁶ Ω m² along c, 71.4 along a and 680 along b, with a harmonic mean of 87.1.", "The mean plasma frequency is 1.40 eV for the majority spin and 0.07 eV for the minority spin, which add in squares. In these sums the two spins have 0.08 and 0.00 states per eV and atom. With one relaxation time, the current's spin polarisation is 100%, in favour of the majority spin.", "The remaining notes are on the crystal's structure and ground state.", "The magnetic order is undecided, since the lowest states are too close to rank with confidence.", "The ground state's Fermi level lies about 0.6 eV above a gap of about 2.3 eV, with 1 electron between them for every 25 atoms.", "The crystal comes out as a metal with its U, which suits insulators: a U favours moments, and an order of charges or orbitals that would open a gap can be missed."]}, "run_times": {"this_property": ["r²SCAN+U single point with band energies, 5 runs (25 atoms, 320 k-points, spin-polarised): from 62 s (bands at 125 k-points) to 1.8 min (bands at 320 k-points) on 16 vCPUs (AMD EPYC), summing to 7.0 min.", "BoltzTraP2, band interpolation and Boltzmann transport, 3 runs (25 atoms, 13 bands): from 2 s (56 irreducible k-points) to 3 s (323 irreducible k-points) on 4 vCPUs (AMD EPYC), summing to 8 s.", "Together these used 1.9 vCPU-hours."]}}